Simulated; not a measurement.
{"step": "SiHOC(CH3)(CHC(CH3)(O))* → acac* + SiH*", "abbreviations": {"acac": "acetylacetonate, C5H7O2"}, "face": "Ru(10-11)", "about": "Part of a network of reactions for the thermal atomic layer deposition of Ru on itself. The slab was cut from the crystal at rev-vdW-DF2's lattice (a = 2.711, c = 4.276 Å), and is 6.5 Å thick, with its lowest 50% of atoms held. In rev-vdW-DF2 its surface energy is 10% above that of the lowest face that was tried, (0001). In rev-vdW-DF2's tests of this slab with Cl, CO and an adatom, a finer k-mesh than the energies' moved an energy of adsorption by up to 0.02 eV (1.0%), a wider cell (where the site was the same) by 0.008 eV (0.4%), and more held layers by 0.09 eV (4.8%), where the percentages are of those energies' mean size.", "method": "Plane-wave PAW DFT in our DFT code. rev-vdW-DF2 made the structures and vibrations, from starts that learned potentials proposed, and r²SCAN+rVV10, optB88-vdW and RPBE are single points on those structures. optB88-vdW is close kin to rev-vdW-DF2, so their agreement shows little, and RPBE has no dispersion, so it binds large fragments too weakly. A star marks what is adsorbed. Each fragment is alone in its cell on a clean face, where a film that grows is crowded and rough. Energies are electronic, with no zero-point energy unless they say so. The slab is Ru56, with its lowest 28 atoms held, in a cell of 0.93 nm² by 25 Å, with a dipole correction. Its k-mesh is 2×2 shifted for structures and 3×3 for energies, which are extrapolated from a Gaussian smearing of 0.2 eV. Each energy had a search for lower electronic states. rev-vdW-DF2's also tested for a magnet, and the other methods have spin only where it found one. Wavenumbers are with the slab held still, so by the reduced mass the stretch of a bond to one of its atoms is too low, by up to about half where that atom is much the lighter. Reactants and products are each at their lowest found, and apart, from runs that aren't among those timed here. Atoms count as bonded within 1.22 times the sum of their covalent radii plus 0.1 Å, and hollows of different stacking aren't told apart.", "search": "The learned potential PET-MAD began 18 scans and 40 guesses with the bonds half made, and refined the lowest, which it also tried at 24 other places. Another learned potential climbed from 32 copies of the lowest tops. DFT tried 3 of the lowest paths, and a lower one may exist. Moves between sites and conformers are taken to be faster than the step. One calculator jumped between all these structures, which is the likely cause of any warning on its trajectory's energy.", "known_errors": ["Against 15 barriers of small molecules on Ru, Rh, Ir and NiAl, derived from measurements (three are those of functionals that match molecular beams, one of them RPBE), the mean absolute error was 0.41 eV (46% of the mean size) in rev-vdW-DF2, 0.50 (55%) in r²SCAN+rVV10, 0.35 (39%) in optB88-vdW and 0.16 (18%) in RPBE. On average rev-vdW-DF2 put the 7 from the gas 0.56 eV (77%) too low, the 5 splittings on the surface 0.29 eV (31%) too low and the 3 recombinations 0.28 eV (22%) too high. In rev-vdW-DF2, 29 differences between them of over 0.2 eV (0.87 on average) were 58% off, and 86% had the right sign. So rev-vdW-DF2 missed our pass mark (0.2 eV and 25%, with differences under 50% off and 85% right in sign). RPBE met it. Trends between faces are barely tested. No measured case had a halogen, a precursor or a large ligand, or was on Mo or a silicide.", "A random 162 steps were searched again on PET-MAD alone, about three times as hard and from another seed. In rev-vdW-DF2 its top was over 0.1 eV lower (about 14% of a typical barrier) in 24, and that much higher in 11. Only 10 of the lower ones were converged saddles that lead to the products, and those were at most 0.5 eV lower.", "As a test of the program alone, VASP made r²SCAN+rVV10 single points on the same structures for 1099 steps of smaller fragments without spin. Its barriers differed from our DFT code's by a mean 0.004 eV (0.6% of their mean size), and by at most 0.03."], "outcome": "The top is a saddle that was converged on DFT's forces, with a negative curvature along its mode. DFT relaxations from its two sides gave the structures before and after it. Those could stop at 0.05 eV/Å, so either may be a shelf and no true minimum.", "top_above_the_reactants_eV": {"rev-vdW-DF2": 0.46, "r²SCAN+rVV10": 0.5, "optB88-vdW": 0.51, "RPBE": 0.52, "range": "0.06 eV, 12% of their mean size (0.05 eV without RPBE)"}, "reaction_energy_eV": {"rev-vdW-DF2": -0.87, "r²SCAN+rVV10": -0.98, "optB88-vdW": -0.72, "RPBE": -0.68, "range": "0.30 eV, 37% of their mean size (0.26 eV without RPBE)", "signs": "agree"}, "rates": {"about": "By transition-state theory, at kT/h over the highest in free energy of the top and the two sides, with no tunnelling, diffusion or count of equivalent paths. Where two fragments meet, a constant is per site, and is to be multiplied by both coverages. The adsorbate's atoms vibrate harmonically on a rigid slab, with imaginary modes and those under 50 cm⁻¹ raised to that, which understates the entropy of what is loosely bound.", "°C": [200, 300, 400], "forward": {"rev-vdW-DF2_zero_point_change_to_the_top_eV": -0.02, "rev-vdW-DF2_prefactor_over_the_top_at_300_°C_per_s": "2.4e+12", "log10_rate_constant_per_s": {"rev-vdW-DF2": [7.7, 8.6, 9.1], "r²SCAN+rVV10": [7.3, 8.2, 8.8], "optB88-vdW": [7.2, 8.1, 8.8], "RPBE": [7.1, 8.0, 8.7], "range": [0.6, 0.6, 0.4], "range_without_RPBE": [0.5, 0.5, 0.3]}}, "backward": {"rev-vdW-DF2_zero_point_change_to_the_top_eV": 0.01, "rev-vdW-DF2_prefactor_over_the_top_at_300_°C_per_s": "1.6e+13", "log10_rate_constant_per_s": {"rev-vdW-DF2": [-1.1, 1.5, 3.2], "r²SCAN+rVV10": [-2.7, 0.1, 2.1], "optB88-vdW": [-0.1, 2.3, 3.9], "RPBE": [0.3, 2.6, 4.2], "range": [3.0, 2.5, 2.1], "range_without_RPBE": [2.6, 2.2, 1.8]}}}, "in_rev-vdW-DF2": {"apart": {"SiHOC(CH3)(CHC(CH3)(O))*": "C to 1 Ru (×3); O to 2 Ru; Si to 2 Ru", "acac*": "C to 1 Ru (×3); H to 1 Ru; C to 2 Ru; O to 2 Ru (×2)", "SiH*": "Si to 4 Ru"}, "along_the_path": {"before": {"eV_against_the_top_on_the_structures_mesh": -0.11, "parting_O14–Si15_Å": 1.88, "bonded": "C to 1 Ru (×3); O to 1 Ru (×2); Si to 4 Ru"}, "top": {"eV_against_the_top_on_the_structures_mesh": 0.0, "parting_O14–Si15_Å": 2.37, "bonded": "C to 1 Ru (×3); O to 1 Ru (×2); Si to 4 Ru"}, "after": {"eV_against_the_top_on_the_structures_mesh": -0.16, "parting_O14–Si15_Å": 3.04, "bonded": "C to 2 Ru; O to 1 Ru; C to 1 Ru (×2); O to 2 Ru; Si to 4 Ru"}}, "at_the_top": {"bonds_to_the_slab_Å": {"C5–Ru(s)": [2.16], "O6–Ru(s)": [1.99], "C7–Ru(s)": [2.21], "C9–Ru(s)": [2.21], "O14–Ru(s)": [2.15], "Si15–Ru(s)": [2.4, 2.42, 2.47, 2.47]}, "own_bonds_Å": {"C1–C5": 1.52, "C5–O6": 1.37, "C5–C7": 1.5, "C7–C9": 1.43, "C9–C10": 1.51, "C9–O14": 1.37, "Si15–H16": 1.5}, "bader_charge_e": -0.53, "bader_charges_e": {"C1": 0.01, "C5": 0.44, "O6": -0.99, "C7": -0.15, "C9": 0.46, "C10": 0.03, "O14": -1.04, "Si15": 1.14}, "work_function_eV": {"clean": 5.2, "with_it": 4.59}, "d_band_centre_of_the_bonded_atoms_when_clean_eV": -1.38, "largest_move_of_a_slab_atom_Å": 0.16, "wavenumbers_cm-1": "88i 86 128 147 156 172 219 227 247 255 273 312 323 341 368 427 454 492 516 567 578 660 736 833 845 928 971 982 997 1086 1125 1141 1216 1329 1346 1365 1410 1413 1417 1427 2091 2897 2918 2960 2981 2984 3020 3031", "structure_Å": "C1 0.00 0.00 2.96; H2 0.43 0.31 3.94; H3 -1.09 0.06 3.03; H4 0.31 -1.04 2.77; C5 0.56 0.92 1.88; O6 1.90 0.75 1.70; C7 0.18 2.36 1.96; H8 1.00 2.99 2.36; C9 -1.15 2.86 2.15; C10 -1.38 3.99 3.12; H11 -2.20 4.66 2.81; H12 -1.64 3.57 4.11; H13 -0.47 4.59 3.23; O14 -2.20 2.02 1.91; Si15 -4.11 3.30 1.37; H16 -4.24 3.32 2.86; Ru(s) -0.58 0.51 0.09; Ru(s) 2.03 0.55 -0.28; Ru(s) -0.51 3.34 0.09; Ru(s) -2.76 1.92 -0.16; Ru(s) -2.83 4.66 -0.24; Ru(s) -5.50 1.86 0.04; Ru(s) -5.54 4.72 0.02"}}, "run_times": ["a search for a fragment's poses with the learned potential PET-MAD (72 atoms): 832 s on 16 vCPUs (Intel Xeon).", "a search for a step's saddles with the learned potential PET-MAD (72 atoms): 1,303 s on 16 vCPUs (Intel Xeon).", "rev-vdW-DF2 search for a saddle and its ends in our DFT code, with the learned potential PET-MAD choosing the steps, 2 runs (72 atoms): 465 to 1,490 s each on 16 vCPUs (AMD EPYC, Intel Xeon).", "rev-vdW-DF2 relaxation of a slab in our DFT code (56 atoms): 27 s on 16 vCPUs (AMD EPYC).", "rev-vdW-DF2 single point on a slab in our DFT code, with a search for lower electronic states, 3 runs (56 to 72 atoms): 19 to 386 s each on 16 vCPUs (AMD EPYC).", "r²SCAN+rVV10 single point on a slab in our DFT code, with a search for lower electronic states, 2 runs (56 to 72 atoms): 107 to 427 s each on 16 vCPUs (AMD EPYC, Intel Xeon).", "optB88-vdW single point on a slab in our DFT code, with a search for lower electronic states, 2 runs (56 to 72 atoms): 68 to 102 s each on 16 vCPUs (Intel Xeon).", "RPBE single point on a slab in our DFT code, with a search for lower electronic states, 2 runs (56 to 72 atoms): 29 to 44 s each on 16 vCPUs (AMD EPYC, Intel Xeon).", "searches for saddles and their ends with a learned potential, and not DFT (72 atoms): 24 s on one shared H100.", "rev-vdW-DF2 force constants of an adsorbate by finite differences in our DFT code, 3 runs (72 atoms): 315 to 897 s each on 16 vCPUs (AMD EPYC, Intel Xeon)."]}